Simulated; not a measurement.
{"formula": "MoRu7", "space_group": "P-6m2", "property": "dilute substitutional solute", "of": {"solute": "Si"}, "method": {"name": "r²SCAN supercell, relaxed in a fixed cell and corrected for its strain", "program": "dft", "known_error": "In pure non-magnetic metals, plain r²SCAN missed 22 measured heats of solution by 0.13 eV on average and up to 0.5, 32 changes of volume by 0.6 Å³ and up to 3.8, with transition metals' the worst, and 18 bindings with a vacancy by 0.07 eV and up to 0.2, and all three heats at saturation were 0.3 to 0.7 eV too high; no compound was checked."}, "notes": ["One atom of Si took the place of one of Ru or Mo in a supercell of 48 atoms that repeats every 9.4 Å, and the atoms were relaxed in the fixed cell. Each of four unlike sites was calculated.", "No site between the atoms was calculated. Each relaxation kept its starting symmetry, so a lower form with less would have been missed. Zero-point motion and the entropy of vibrations are left out.", "An element's sites are numbered in the order in which the structure lists them."], "values": {"replaces": "Ru", "site": ["Ru", "3j", 0.497, 0.503, 0], "heat_of_solution_from_its_element_eV": -0.61, "chemical_potential_of_the_replaced_atom_for_that_heat_from_its_element_eV": -0.02, "heat_of_solution_at_saturation_eV": 0.7, "change_of_volume_Å3_per_solute_atom": -0.9}, "structure": {"cell": {"a": 5.436, "c": 4.293}, "sites": [["Mo", "1a", 0, 0, 0], ["Ru", "1d", "1/3", "2/3", 0.5], ["Ru", "3j", 0.497, 0.503, 0], ["Ru", "3k", 0.8311, 0.1689, 0.5]], "relaxed_in": "r²SCAN", "starting_structure": "an ordered model of a disordered alloy, made by putting other elements into a structure from the Materials Project or the Crystallography Open Database and relaxing it with the learned potential PET-OMat"}, "ground_state": {"method": "r²SCAN", "program": "dft", "energy_above_hull_meV_per_atom": 0, "magnetic_order": "none"}, "notes_on_the_results": {"notes": ["Its heat of solution on Ru2 is −0.61 eV, counted from Si (space group Fd-3m), so dissolving it gives off heat. That is for the growth of the host that favours the solute most, with a chemical potential, counted from the element at 0 K, of −0.02 eV for Ru, in equilibrium with solid MoRu₃ from the Materials Project. It would be −0.54 eV on Ru3, −0.15 eV on Ru1 and −0.09 eV on Mo, in the growth that favours each. So those differences aren't site preferences. In a growth in which the host is poorest in Ru, the Si prefers the site of Ru2 to that of Mo by 0.69 eV. In a growth in which the host is poorest in Mo, the Si prefers the site of Ru2 to that of Mo by 0.50 eV. At saturation the heat on Ru2 is 0.70 eV, with chemical potentials, counted from the elements at 0 K, of −1.31 eV for Si and −0.01 eV for Ru, in equilibrium with solid RuSi from the Materials Project and solid MoRu₃Si₂ from Alexandria. That heat depends on how stable solid MoRu₃Si₂ really is, for which only a predicted structure was used. The higher that is, the less dissolves.", "Relaxing moves the nearest atoms: 10 Ru by under 0.01 Å on average; 2 Mo by 0.02 Å outwards on average. By the cell's stress and the host's bulk modulus, each atom of Si would shrink the crystal by 0.9 Å³, or 7% of a mean atom's volume. No moment was put on the solute."]}, "run_times": {"this_property": ["Choice of a supercell: 3 s on 16 vCPUs (AMD EPYC).", "r²SCAN single point, 3 runs (8 atoms, 1,296 k-points): 19 to 24 s each on 4 vCPUs, summing to 65 s.", "r²SCAN single point, 8 runs (48 atoms): from 45 s (3×3×3 k-mesh, spin-polarised) to 3.6 min (6×6×6 k-mesh) on 16 vCPUs (AMD EPYC), summing to 14 min.", "r²SCAN relaxation in a fixed cell, 8 runs (48 atoms, 3×3×3 k-mesh): from 26 s to 68 s (both of those: 4 steps) on 16 vCPUs (AMD EPYC), summing to 6.0 min.", "Together these used 5.6 vCPU-hours.", "Its runs, timed or not, include those on the perfect crystal, but not any shared ones behind its elements' energies and its competing phases."]}}